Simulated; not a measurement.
{"formula": "MnS", "space_group": "P6_3mc", "property": "band gap", "method": {"name": "HSE06, without phonons or spin–orbit coupling", "program": "dft", "known_error": "In our tests on eight chalcogenides of divalent manganese, HSE06 missed the measured gap by 0.3 eV on average, and was about 1 eV too narrow in the one oxide."}, "notes": ["Whether the gap is direct is judged in the zone of the magnetic cell, which is 4 times as large as the crystal's primitive cell and folds its bands.", "Excitations within a partly filled d shell can absorb light far below this gap.", "The remaining notes are on the crystal's structure and ground state.", "r²SCAN can choose the wrong magnetic order, or give one to a crystal that really has none."], "caution": "The crystal's structure or ground state is in some doubt; see the notes after the results.", "structure": {"cell": {"a": 3.92, "c": 6.426}, "sites": [["Mn", "2b", "1/3", "2/3", 0], ["S", "2b", "1/3", "2/3", 0.3744]], "relaxed_in": "r²SCAN", "starting_structure": "a calculated one from the Materials Project"}, "values": {"band_gap_eV": 3.93, "gap_type": "indirect", "least_direct_gap_eV": 3.99}, "ground_state": {"method": "r²SCAN", "program": "dft", "energy_above_hull_meV_per_atom": 0, "band_gap_eV": 2.5, "magnetic_order": "antiferromagnetic"}, "notes_on_the_results": {"notes": ["The remaining notes are on the crystal's structure and ground state.", "In its magnetic order, a distortion strains the crystal by up to 0.3%, which is averaged out in the structure that is given."]}, "run_times": {"this_property": ["HSE06 single point with band energies (16 atoms, 24 k-points, bands at 8 k-points, spin-polarised): 80 s on 16 vCPUs (AMD EPYC)."]}}